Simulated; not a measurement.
{"formula": "DyAs", "space_group": "Fm-3m", "property": "relaxed structure and ground state", "method": {"name": "RPBE", "program": "our DFT code", "in_general": "The crystal is relaxed with density functional theory in our DFT code, a plane-wave PAW code, using RPBE, a GGA functional, with spin. DFT starts from a learned potential's guess (PET-MAD or PET-OMat) where that lies near the starting structure, and from the starting structure too where the guess goes far. A few collinear magnetic orders are tried wherever a moment survives, and the relaxation keeps the starting symmetry unless such an order lowers it. All this is at 0 K, for perfectly ordered crystals, without zero-point energy, spin–orbit coupling, a Hubbard U or long-range dispersion forces.", "caveats": ["Holding 4f in the core can leave false steps in formation energy against La and Lu, which keep it in the valence. We haven't measured them in RPBE. A frozen 4f shell overstates the lanthanides' contraction. In our r²SCAN tests against measured cells, insulators' volumes were typically 2% too large with Pr or Nd and 1 to 2% too small with Dy to Tm, against 0.5% too large with Y, La or Lu.", "Our PAW files hold the 4f electrons of Dy in the core, as those of a trivalent ion, so its 4f moments and levels are left out unless a method treats that shell by name."]}, "notes": ["Dy is calculated as trivalent, with its 4f electrons held in the core, so their moment and levels are left out. Its PAW file is pslibrary's, regenerated by Quantum ESPRESSO 7.5's atomic code with an added f projector that was set by agreement with VASP.", "Holding 4f in the core can leave false steps in formation energy against La and Lu, which keep it in the valence. We haven't measured them in RPBE. A frozen 4f shell overstates the lanthanides' contraction. In our r²SCAN tests against measured cells, insulators' volumes were typically 2% too large with Pr or Nd and 1 to 2% too small with Dy to Tm, against 0.5% too large with Y, La or Lu."], "values": {"volume_Å3_per_atom": 25.31, "density_g_per_cm3": 7.79, "formation_energy_eV_per_atom": -1.483, "band_gap_eV": 0.0, "magnetic_order_without_4f_moments": "none"}, "structure": {"cell": {"a": 5.872}, "sites": [["Dy", "4a", 0, 0, 0], ["As", "4b", 0.5, 0.5, 0.5]], "relaxed_in": "RPBE", "starting_structure": "a measured one from the Crystallography Open Database", "before_relaxation": {"space_group": "Fm-3m", "cell": {"a": 5.78}, "sites": [["Dy", "4a", 0, 0, 0], ["As", "4b", 0.5, 0.5, 0.5]]}}, "measured": ["Measured at an unlisted temperature: a = 5.780 Å (Wyckoff, Crystal Structures, volume 1, 1963; COD 9008623). The relaxed volume is 4.8% larger."], "notes_on_the_results": {"notes": ["Relaxed DyAs: space group Fm-3m, 2 atoms in the primitive cell, 25.31 Å³ per atom, 7.79 g/cm³", "Neighbours: Dy has 6 As at 2.94 Å [DyAs₆ octahedron]. As has 6 Dy at 2.94 Å.", "Formation energy: −1.483 eV per atom, from hcp Dy (space group P6_3/mmc) and grey As (space group R-3m).", "Magnetism: no moments. No lower state came from starting with parallel spins. Dy's 4f moment is left out, since its 4f electrons are held in the core.", "Band gap (RPBE): none, so it is a metal. Its electrons could fill whole bands, but these overlap the next by at least 0.85 eV. The density of states at the Fermi level, averaged over about 0.1 eV, is 0.10 per eV per atom."]}, "run_times": {"this_calculation": ["Our DFT code, RPBE single point, 4 runs (2 atoms): from 2 s (6×6×6 k-mesh, spin-polarised) to 5 s (10×10×10 k-mesh, spin-polarised, light settings) on 4 vCPUs (Intel Xeon), summing to 13 s.", "Our DFT code, RPBE relaxation, 2 runs (2 atoms, 4 steps): 10 s (12×12×12 k-mesh) and 12 s (16×16×16 k-mesh) on 4 vCPUs (Intel Xeon).", "Our DFT code, RPBE single point with band energies (2 atoms, 1,024 k-points, bands at 145 k-points): 3 s on 4 vCPUs (Intel Xeon).", "Together these used 2.5 vCPU-minutes."]}}